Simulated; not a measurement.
{"formula": "BaDy2PdO5", "space_group": "P4/mbm", "property": "point defect", "of": {"defect": "K on Ba's site"}, "method": {"name": "HSE06 supercell at one k-point, with the atoms held where r²SCAN left them after a search in PBEsol, and corrected for its size", "program": "VASP 6.6.1, with our DFT code for the band gap and the permittivities, and pydefect 0.10.1 for the correction", "known_error": "Only two deep acceptors' levels were checked, which were 0.06 and 0.13 eV deeper than measured; it binds localised holes less deeply than our study in r²SCAN, by up to 2 eV in the widest gaps."}, "notes": ["Charges from +1 to −1 were calculated, in a supercell of 72 atoms whose images lie 10.9 Å apart. There, at one mean-value k-point, away from Γ, VASP relaxed ten defect structures with PBEsol, and then, with r²SCAN, the best at each charge that the defect held. A relaxation stops, often at its first step in the second functional, once it is predicted to gain under 4 meV more in the first or 8 meV in the second, and that gain is counted. One that runs out of steps may have up to 50 meV left. The size correction (after Kumagai and Oba) uses a static permittivity of 23.", "This K has no valence electron left to give once the defect's charge is −1, so at +1 the further holes are on the host's atoms. Only the nearest neighbours are listed, so longer bonds may be left out.", "In such a compound of Pd, HSE06's gap may be too wide as well as too narrow, and the levels' depths err with it.", "The remaining notes are on the crystal's structure and ground state.", "Dy is calculated as trivalent, with its 4f electrons held in the core, so their moment and levels are left out. Its PAW file is pslibrary's, regenerated with an added f projector that was set by agreement with VASP.", "The gap in r²SCAN is usually too narrow, but the 4f levels that are left out, above all Pr's and Tb's, can really lie inside a wide gap, and make the real one narrower still."], "caution": "Some of these results are doubtful; see the notes after them.", "structure": {"cell": {"a": 6.512, "c": 5.855}, "sites": [["Ba", "2a", 0, 0, 0], ["Dy", "4h", 0.1731, 0.6731, 0.5], ["Pd", "2d", 0, 0.5, 0], ["O", "2b", 0, 0, 0.5], ["O", "8k", 0.3591, 0.8591, 0.259]], "relaxed_in": "r²SCAN", "starting_structure": "a measured one from the Crystallography Open Database"}, "values": {"host_band_gap_eV": 3.89, "stable_charges": null, "transition_levels": [{"charges": "+1/0", "above_valence_band_eV": null, "below_conduction_band_eV": null}, {"charges": "0/-1", "above_valence_band_eV": null, "below_conduction_band_eV": null}]}, "ground_state": {"method": "r²SCAN", "program": "our DFT code", "energy_above_hull_meV_per_atom": 0, "magnetic_order_without_4f_moments": "none"}, "notes_on_the_results": {"notes": ["VASP then ran HSE06 on three of the defect's structures and on the perfect cell, with the atoms held. Those are the states that were stable in r²SCAN or might become so, and the hybrid hasn't tested any other charge. The valence-band top is the perfect cell's highest level, moved by r²SCAN's step from its k-point to the true top, and the gap of 3.9 eV is HSE06's by our DFT code. The 4f electrons of Dy are held in the core, so any band edge, level or trapping that they would bring is left out.", "As the Fermi level rises through the gap, the defect's charge seems to go from +1 to 0, then −1. (+1/0) isn't settled: at a charge of 0, the study in r²SCAN, with self-interaction taken out, traps its hole, and the hybrid binds it less than that study does, and by under 0.6 eV if at all, on a structure from that study. The charge of +1 may not be stable at all, since the state at a charge of 0 may lie lower. (0/−1) isn't settled: at a charge of 0, the study in r²SCAN, with self-interaction taken out, traps its hole, and the hybrid binds it less than that study does, and by under 0.6 eV if at all, on a structure from that study. Whatever that state's energy, the charges +1 and −1 cross 0.15 eV above the valence-band top and 3.74 eV below the conduction-band bottom, so the acceptor level is at least that deep.", "Counting from the valence-band top, the study from r²SCAN's energies, in the same gap, has (0/−1) at 0.63 eV. That study's energy at a charge of 0 isn't plain r²SCAN's, whose self-interaction tends to spread a carrier. The trapped hole's energy is taken from its orbital, as calculated in the same structure without that carrier.", "At a charge of −1, it has 10 O at 2.96 to 3.00 Å and 4 Pd at 3.25 Å, where Ba had 10 O at 2.93 Å and 4 Pd at 3.26 Å. At a charge of +1, it has 8 O at 2.52 to 3.03 Å and 4 Pd at 3.13 to 3.29 Å, where Ba had 10 O at 2.93 Å and 4 Pd at 3.26 Å (of which 2 O are now 3.19 to 3.23 Å away), and lies 0.3 Å off the site, and one O atom has moved 1.2 Å off its site, and two O have formed a bond of 1.57 Å.", "At a charge of +1, HSE06 leaves a force of 1.6 eV/Å, net of any in the perfect cell, on an atom, so that state might gain up to some tenths of an eV by relaxing. With self-interaction taken out, the study in r²SCAN traps a hole 0.63 eV from the valence-band top, at a charge of 0. Methods can differ by half an eV or more on such a carrier, even on one structure.", "These further numbers aren't settled. A state at a charge of 0 isn't counted, since a carrier is bound less than in r²SCAN with its self-interaction taken out. If it is counted, then by HSE06's own states, at +1, 0 and −1, (+1/0) lies 0.01 eV above the valence-band top, and (0/−1) lies 0.28 eV above the valence-band top.", "No starting structure put a second hole into the first one's distortion, so a state with two may lie lower than any here, which would deepen its level or add one."]}, "run_times": {"this_property": ["Our DFT code, r²SCAN single point (18 atoms, 36 k-points): 13 s on 4 vCPUs (Intel Xeon).", "Our DFT code, HSE06 single point with band energies (18 atoms, 36 k-points, bands at 6 k-points): 2.6 min on 16 vCPUs (Intel Xeon).", "Our DFT code, r²SCAN single point with band energies (18 atoms, 5×5×5 k-mesh, bands at 4 k-points): 21 s on 4 vCPUs (Intel Xeon).", "Our DFT code, r²SCAN DFPT Γ-point phonons, permittivity and Born charges with their ground state (18 atoms, 54 k-points, 96-point k-mesh for the field's response in a reduced basis): 4.4 min on 16 vCPUs (AMD EPYC).", "pydefect, finite-size charge corrections, 19 runs: 2 to 4 s each on 4 vCPUs, summing to 48 s.", "Its runs, timed or not, include those on the perfect crystal, and the semilocal search for the defect's structures."]}}